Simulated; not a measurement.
{"formula": "Y3RhPtIn3Ge", "space_group": "P-6", "property": "Bader charges", "method": {"name": "r²SCAN, with Bader's analysis of the density", "program": "our DFT code", "known_error": "In our tests on over 100 crystals, our DFT code's and VASP's mean charges of an element differed by 0.01 e in the median, and by about 0.3 e at most, in perchlorates, where our DFT code's match a calculation with all the electrons."}, "notes": ["A Bader charge is not an oxidation state: in a salt it's usually smaller, and in an alloy it also counts how the atoms share the space.", "Our own script averages the atoms' charges, and gives any maximum of the density on a bond between two like atoms of a non-metal or metalloid to those atoms.", "Electrons between the atoms, as in an electride, count as an atom's unless the density has a maximum there.", "The values leave out spin–orbit coupling."], "structure": {"cell": {"a": 7.447, "c": 4.086}, "sites": [["Y", "3j", 0.0057, 0.412, 0], ["Rh", "1a", 0, 0, 0], ["Pt", "1d", "1/3", "2/3", 0.5], ["In", "3k", 0.0098, 0.7566, 0.5], ["Ge", "1f", "2/3", "1/3", 0.5]], "relaxed_in": "r²SCAN", "starting_structure": "a calculated one from the Open Quantum Materials Database"}, "values": {"mean_charges_e": {"Y": 1.7, "Rh": -1.39, "Pt": -2.02, "In": -0.03, "Ge": -1.59}, "mean_basin_volumes_Å3": {"Y": 15.9, "Rh": 23.4, "Pt": 29.6, "In": 22.2, "Ge": 28.8}}, "ground_state": {"method": "r²SCAN", "program": "our DFT code", "energy_above_hull_meV_per_atom": 0, "magnetic_order": "none"}, "run_times": {"this_property": ["Our DFT code, r²SCAN single point with Bader charges (9 atoms, 588 k-points): 50 s on 4 vCPUs (AMD EPYC)."]}}